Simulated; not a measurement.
{"formula": "K3TlS3", "space_group": "C2/m", "property": "spin–orbit splittings at the band edges", "method": {"name": "r²SCAN with spin–orbit coupling", "program": "dft", "known_error": "In our tests on 11 semiconductors with no atom heavier than tellurium, r²SCAN's split-off energies were typically 5% under the measured ones (in Carrier and Wei, arXiv:cond-mat/0403409), while its gaps are usually too narrow, and its spin splittings have had only one test against measurement (Sakano et al., arXiv:1205.3005)."}, "notes": ["The bands, and so the gap, were made self-consistent with spin–orbit coupling, with no atom moved.", "The crystal has an inversion, which with time reversal keeps every level twofold, so no band's spins are split.", "The remaining notes are on the crystal's structure and ground state.", "The gap in r²SCAN+rVV10 is typically 20 to 30% too narrow, by our tests."], "values": {"r²SCAN_gap_without_the_coupling_eV": 2.27, "r²SCAN_gap_with_the_coupling_eV": 2.27, "valence_top_at": "Γ", "conduction_bottom_at": "Γ", "valence_spin_splitting_meV": 0, "valence_spin_splitting_coefficient_α_eV_Å": 0, "conduction_spin_splitting_meV": 0, "conduction_spin_splitting_coefficient_α_eV_Å": 0}, "structure": {"cell": {"a": 8.708, "b": 13.233, "c": 7.57, "beta": 99.08}, "sites": [["K", "4g", 0, 0.1751, 0], ["K", "4h", 0, 0.2347, 0.5], ["K", "4i", 0.3916, 0, 0.1422], ["Tl", "4i", 0.1923, 0, 0.6425], ["S", "4i", 0.0997, 0, 0.3013], ["S", "8j", 0.1883, 0.3438, 0.2207]], "relaxed_in": "r²SCAN+rVV10", "starting_structure": "a calculated one from the Open Quantum Materials Database"}, "ground_state": {"method": "r²SCAN+rVV10", "program": "dft", "energy_above_hull_meV_per_atom": 0, "magnetic_order": "none"}, "notes_on_the_results": {"notes": ["Without the coupling, neither edge is a threefold level that lies clear of the other bands, so no split-off energy is given."]}, "run_times": {"this_property": ["r²SCAN single point (14 atoms, 3×3×3 k-mesh): 11 s on 4 vCPUs (Intel Xeon).", "r²SCAN single point (14 atoms, 96 k-points): 7 s on 16 vCPUs (Intel Xeon).", "r²SCAN single point with band energies (14 atoms, 3×3×3 k-mesh, bands at 44 k-points): 6 s on 16 vCPUs (Intel Xeon).", "r²SCAN single point with band energies (14 atoms, 3×3×3 k-mesh, bands at 5 k-points): 8 s on 4 vCPUs (AMD EPYC).", "r²SCAN+SOC single point with band energies (14 atoms, 3×3×3 k-mesh, with a search for the band edges over many further k-points): 8 s on 16 vCPUs (AMD EPYC).", "Together these used 6.9 vCPU-minutes."]}}